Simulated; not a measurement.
{"formula": "TiV3Ru4", "space_group": "Pmmm", "property": "Mössbauer parameters", "of": {"nucleus": "99Ru"}, "method": {"name": "r²SCAN", "program": "dft", "known_error": "In our tests its isomer shifts missed 11 measured ones by 0.06 mm/s on average, of a range of 1.9."}, "notes": ["The parameters are for atoms at rest. Velocities are for the γ ray of 89.4 keV. The coupling is eQVzz, for the excited level's tabulated quadrupole moment Q of +231 mb (Stone, IAEA, INDC(NDS)-0833, 2021). A site's number counts its element's sites in the structure's order.", "The hyperfine field rests on the calculated magnetic order, leaves out its orbital and dipolar parts, which can be as large, and isn't given as a value. In our tests on two oxides, with parallel spins, it was 0.9 and 2.9 times the measured one.", "The isomer shift is against Ru metal, from the density at the nucleus by a straight line that is fitted to the measured shifts of 11 sites. Four of those are complex ions, which we calculated in salts of our own choice. We haven't compared this nucleus's calculated couplings with measured ones.", "The gradients are those of the magnetic state, whose order, uneven filling of the orbitals or slight distortion can give a site a gradient or an asymmetry that the structure's symmetry forbids.", "The remaining notes are on the crystal's structure and ground state.", "r²SCAN can give a metal moments that are too large, or that the real one lacks, and can choose the wrong order."], "values": {"sites": {"Ru1": {"isomer_shift_mm_per_s": 0.04, "quadrupole_coupling_mm_per_s": 0.19, "Vzz_1e21_V_per_m2": 2.43, "asymmetry": 0.15, "Vzz_axis": "along b", "contact_hyperfine_field_T": null}, "Ru2": {"isomer_shift_mm_per_s": 0.08, "quadrupole_coupling_mm_per_s": -0.07, "Vzz_1e21_V_per_m2": -0.86, "asymmetry": 0.38, "Vzz_axis": "along b", "contact_hyperfine_field_T": null}, "Ru3": {"isomer_shift_mm_per_s": 0.06, "quadrupole_coupling_mm_per_s": -0.05, "Vzz_1e21_V_per_m2": -0.68, "asymmetry": 0.57, "Vzz_axis": "along b", "contact_hyperfine_field_T": null}}, "mean_isomer_shift_mm_per_s": 0.06}, "structure": {"cell": {"a": 3.014, "b": 4.256, "c": 8.526}, "sites": [["Ti", "1a", 0, 0, 0], ["V", "1c", 0, 0, 0.5], ["V", "2r", 0, 0.5, 0.2546], ["Ru", "1f", 0.5, 0.5, 0], ["Ru", "1h", 0.5, 0.5, 0.5], ["Ru", "2s", 0.5, 0, 0.2516]], "relaxed_in": "r²SCAN", "starting_structure": "a calculated one from the Alexandria database"}, "ground_state": {"method": "r²SCAN", "program": "dft", "energy_above_hull_meV_per_atom": 26, "magnetic_order": "ferromagnetic"}, "notes_on_the_results": {"notes": ["At Ru1 the calculation gives a contact hyperfine field of −4.5 T, counted as positive along the crystal's net spin moment.", "At Ru2 the calculation gives a contact hyperfine field of −3.4 T, counted as positive along the crystal's net spin moment.", "At Ru3 the calculation gives a contact hyperfine field of −4.1 T, counted as positive along the crystal's net spin moment.", "By Löwdin's projections, Ru1's d orbitals hold 7.39 electrons, and dxy + dx²−y² − (dxz + dyz)/2 − dz² is −0.04, with z along the axis of Vzz; Ru2's d orbitals hold 7.35 electrons, and dxy + dx²−y² − (dxz + dyz)/2 − dz² is −0.01, with z along the axis of Vzz; Ru3's d orbitals hold 7.37 electrons, and dxy + dx²−y² − (dxz + dyz)/2 − dz² is +0.03, with z along the axis of Vzz. These counts move charge from anions to cations, so they compare only between sites with like neighbours, and to about 0.03 electron. A positive imbalance makes Vzz more positive, but uneven p orbitals, which aren't counted, often outweigh it."]}, "run_times": {"this_property": ["r²SCAN single point with electric field gradients, 2 runs (8 atoms, spin-polarised): 67 s (1,650 k-points) and 1.8 min (3,528 k-points) on 16 vCPUs (AMD EPYC).", "r²SCAN single point (8 atoms, 768 k-points, spin-polarised): 42 s on 16 vCPUs (AMD EPYC).", "Together these used 58 vCPU-minutes."]}}